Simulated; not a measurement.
{"formula": "Ga4Bi3As", "space_group": "R3m", "property": "plasma frequency and Fermi velocity", "method": {"name": "r²SCAN+rVV10", "program": "The DFT code and BoltzTraP2 26.3.1", "known_error": "In our tests on 28 metals, its plasma frequencies missed the measured ones by 13% in the median and were mostly too high, most of all in the magnets Fe and FeSn, at 1.7 and 2.6 times the measured."}, "notes": ["BoltzTraP2 interpolated the bands from 16779 irreducible k-points. The sums over the Fermi surface are at 300 K, without spin–orbit coupling. The plasma frequency is Drude's, unscreened. All electrons are taken to have one mean free path λ, which isn't calculated. Correlations that make electrons heavier are left out."], "caution": "Some of these results are doubtful; see the notes after them.", "structure": {"cell": {"a": 4.352, "c": 42.706}, "sites": [["Ga", "3a", 0, 0, 0], ["Ga", "3a", 0, 0, 0.2465], ["Ga", "3a", 0, 0, 0.4932], ["Ga", "3a", 0, 0, 0.7399], ["Bi", "3a", 0, 0, 0.1827], ["Bi", "3a", 0, 0, 0.4296], ["Bi", "3a", 0, 0, 0.9358], ["As", "3a", 0, 0, 0.6825]], "relaxed_in": "r²SCAN+rVV10", "starting_structure": "a calculated one from the Alexandria database"}, "values": {"plasma_frequency_eV": 0.87, "rms_fermi_velocity_1e5_m_per_s": 3.63, "resistivity_times_mean_free_path_1e-16_ohm_m2": 259, "lowest_plasma_frequency_eV": 0.41, "highest_plasma_frequency_eV": 1.02, "resistivity_times_mean_free_path_along_best_axis_1e-16_ohm_m2": 191, "resistivity_times_mean_free_path_along_worst_axis_1e-16_ohm_m2": 888}, "ground_state": {"method": "r²SCAN+rVV10", "program": "dft", "energy_above_hull_meV_per_atom": 57, "magnetic_order": "none"}, "notes_on_the_results": {"notes": ["The plasma frequency is 1.02 eV in the ab plane and 0.41 along c, with a root mean square of 0.87. On their own k-mesh, these sums have 0.064 states per eV and atom at the Fermi level.", "The resistivity times λ is 191 × 10⁻¹⁶ Ω m² in the ab plane and 888 along c, with a harmonic mean of 259.", "In this method it has few carriers, whose number rests on a slight overlap of the bands, so these figures are only rough.", "The remaining notes are on the crystal's structure and ground state.", "The ground state's bands, in r²SCAN+rVV10, touch or overlap only slightly, and that functional can close a real gap."]}, "run_times": {"this_property": ["r²SCAN+rVV10 single point with band energies, 21 runs (8 atoms, 256 k-points): from 8 s (bands at 48 k-points) to 2.6 min (bands at 2,397 k-points) on 16 vCPUs (AMD EPYC), summing to 27 min.", "BoltzTraP2, band interpolation and Boltzmann transport, 5 runs (8 atoms, 6 bands): from 3 s (48 irreducible k-points) to 20 s (1,909 irreducible k-points) on 4 vCPUs (AMD EPYC), summing to 38 s.", "BoltzTraP2, band interpolation and Boltzmann transport, 2 runs (8 atoms, 6 bands): 1.8 min (5,753 irreducible k-points) and 24 min (16,779 irreducible k-points) on 32 vCPUs (Intel Xeon).", "Together these used 21 vCPU-hours."]}}